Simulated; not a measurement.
{"formula": "Ba3PaF10", "space_group": "Cmcm", "property": "relaxed structure and formation energy", "method": {"name": "r²SCAN", "program": "dft", "known_error": "On compounds of Pa to Cm in our tests, with or without rVV10, it missed over 50 measured formation enthalpies by 0.07 to 0.08 eV per atom and 147 volumes by 2.2% on average. Its competing phases and elements may have used any of our builds. Put on one zero, their energies agreed within 0.13 meV per atom in nine of ten, but about one magnetic run in fifty ended in another state."}, "notes": ["A learned potential took the relaxation's first steps, and DFT finished it. No distortion of lower symmetry was looked for, except any that an order of spins or orbitals brings, so the crystal may be unstable against one.", "The values with spin–orbit coupling rest on a further run, with no atom moved and the spins started along c. All the others leave it out. With Pa to Cm we haven't tested the coupling's effect on the formation energy against measurement, and it can differ much between functionals and between programs.", "The hull is built from a list of measured and predicted phases of these elements, in the same method. Most of those were relaxed by a learned potential and then loosely by DFT, which in a few left the potential's cell as it was.", "In our tests the cohesive energies of Th to Cm missed by up to 1 eV per atom.", "A label such as Ba1 counts that element's sites, in the structure's order.", "The formation energy is relative to bcc Ba, tetragonal Pa and F₂ molecules.", "Our list of phases has no other structure of this formula, so none was compared.", "Few compounds of Pa have been made, so a missing competing phase is likelier than usual.", "A partly filled 5f shell has several states in r²SCAN, and a calculation can end in one that is up to 0.1 eV per atom above the lowest, with another gap and another ranking of the magnetic orders.", "The moments on protactinium are the spins alone, without the orbital moment, which opposes the spin and is usually as large or larger. The real moments on protactinium, and their order, may be quite different, or they may vanish.", "Protactinium has no stable isotope, so this crystal is radioactive.", "With spin–orbit coupling a gap in r²SCAN is usually too narrow, so it needn't be nearer the real one than the gap without.", "r²SCAN can choose the wrong magnetic order, or give one to a crystal that really has none."], "caution": "Some of these results are doubtful; see the notes after them.", "structure": {"cell": {"a": 11.175, "b": 13.481, "c": 6.284}, "sites": [["Ba", "4c", 0, 0.1088, 0.25], ["Ba", "8g", 0.219, 0.3898, 0.25], ["Pa", "4c", 0, 0.6779, 0.25], ["F", "8e", 0.1356, 0, 0], ["F", "8f", 0, 0.4048, 0.0532], ["F", "8g", 0.1768, 0.5912, 0.25], ["F", "16h", 0.1232, 0.2267, 0.5238]], "relaxed_in": "r²SCAN", "before_relaxation": {"source": "a guess, made by putting other elements into another crystal's structure, and relaxing or resizing it with learned potentials", "space_group": "Cmcm", "cell": {"a": 11.145, "b": 13.492, "c": 6.282}, "sites": [["Ba", "4c", 0, 0.1073, 0.25], ["Ba", "8g", 0.2171, 0.391, 0.25], ["Pa", "4c", 0, 0.6824, 0.25], ["F", "8e", 0.1366, 0, 0], ["F", "8f", 0, 0.4007, 0.0548], ["F", "8g", 0.1706, 0.5904, 0.25], ["F", "16h", 0.1244, 0.2238, 0.5262]]}}, "values": {"formation_energy_eV_per_atom": -4.198, "energy_above_hull_meV_per_atom": 0, "cohesive_energy_eV_per_atom": 5.72, "band_gap_eV": 0.93, "gap_is_direct": true, "least_direct_gap_eV": 0.93, "density_g_per_cm3": 5.84, "volume_Å3_per_atom": 16.9, "magnetic_order": "ferromagnetic", "kind_of_order_is_decided_in_this_method": false, "net_moment_μB_per_formula_unit": 1.0, "formation_energy_with_spin_orbit_eV_per_atom": -4.197, "band_gap_with_spin_orbit_eV": 0.81, "dimensions_of_bonding": 3, "is_polar": false, "nearest_neighbours_Å": {"Pa–F": 2.21, "Ba–F": 2.63}, "neighbours": {"Ba1": "8 F (4 at 2.63 and 4 at 2.72 Å) [BaF₈ cube; 2 more F at 3.62 Å]", "Ba2": "11 F at 2.70 to 3.19 Å", "Pa": "8 F (2 at 2.21, 2 at 2.29 and 4 at 2.36 Å) [PaF₈ square antiprism]", "F1": "4 Ba (2 at 2.63 and 2 at 2.70 Å)", "F2": "1 Pa at 2.21 Å and 2 Ba at 2.75 Å", "F3": "1 Pa at 2.29 Å and 3 Ba (1 at 2.76 and 2 at 3.19 Å)", "F4": "1 Pa at 2.36 Å and 3 Ba (1 at 2.72, 1 at 2.76 and 1 at 2.99 Å)"}, "lowest_mixture_of_other_formulas": [{"formula": "BaPaF6", "space_group": "P-1", "share_of_atoms": 0.571, "formation_energy_eV_per_atom": -4.204, "structure_is_by_analogy": true}, {"formula": "BaF2", "space_group": "Fm-3m", "share_of_atoms": 0.429, "formation_energy_eV_per_atom": -4.183, "structure_is_from": "the Materials Project"}], "energy_above_that_mixture_meV_per_atom": -2}, "notes_on_the_results": {"notes": ["The lowest orders that were compared lie within 1 meV per magnetic atom of each other, so in this method the crystal would order only below about 10 K, if at all, unless other pairs of spins couple more strongly.", "Through its 8 F, Ba1 shares edges with 10 Ba and 2 Pa. Through its 11 F, Ba2 shares faces with 2 Ba and 2 Pa, edges with 7 Ba and 1 Pa, and corners with 2 Ba and 1 Pa. Through its 8 F, Pa shares faces with 4 Ba, edges with 4 Ba, and corners with 2 Ba.", "The relaxed crystal is itself among the listed phases, one built by analogy with a form of Ba₃ZrF₁₀.", "The magnetic order is undecided, since the lowest states are too close to rank with confidence.", "The band gap is direct, at the zone-boundary point k = (0, 1, 0.5). Both edges of the gap belong to the majority spin. The valence bands are as high at the zone-boundary point k = (0, 0, 0.5), to within 0.01 eV. r²SCAN puts the filled 5f levels of protactinium too high and the empty ones too low, so the real gap may be much wider than r²SCAN's, as it was by 1.5 to 2 eV in our tests of three dioxides. Here k is in the reciprocal axes of the conventional cell."]}, "run_times": {"relaxation_and_ground_state": ["The learned potential PET-MAD, first guess at the structure, which DFT may not use (28 atoms): 25 s on 4 vCPUs (AMD EPYC).", "r²SCAN single point, 2 runs (28 atoms): 24 s (32 k-points, light settings) and 55 s (24 k-points, spin-polarised) on 4 vCPUs (Intel Xeon).", "r²SCAN single point, 11 runs (spin-polarised): from 11 s (28 atoms, 32 k-points, light settings) to 58 s (28 atoms, 90 k-points) on 16 vCPUs, summing to 5.4 min.", "r²SCAN relaxation (28 atoms, 48 k-points, spin-polarised, 6 steps): 43 s on 16 vCPUs (Intel Xeon).", "r²SCAN single point with band energies, 3 runs (28 atoms, spin-polarised): from 27 s (32 k-points, bands at 19 k-points) to 58 s (90 k-points, bands at 70 k-points) on 16 vCPUs (Intel Xeon), summing to 2.4 min.", "r²SCAN+SOC single point with band energies, 2 runs (28 atoms, 32 k-points): 38 s (bands at 19 k-points) and 90 s (with a search for the band edges over many further k-points) on 16 vCPUs.", "Together these used 3.0 vCPU-hours."]}}